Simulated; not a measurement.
{"formula": "Sr3AuAl3Ge2", "space_group": "P-62m", "property": "Bader charges", "method": {"name": "r²SCAN, with Bader's analysis of the density", "program": "our DFT code", "known_error": "In our tests on over 100 crystals, our DFT code's and VASP's mean charges of an element differed by 0.01 e in the median, and by about 0.3 e at most, in perchlorates, where our DFT code's match a calculation with all the electrons."}, "notes": ["A Bader charge is not an oxidation state: in a salt it's usually smaller, and in an alloy it also counts how the atoms share the space.", "Our own script averages the atoms' charges, and gives any maximum of the density on a bond between two like atoms of a non-metal or metalloid to those atoms.", "Electrons between the atoms, as in an electride, count as an atom's unless the density has a maximum there.", "The values leave out spin–orbit coupling."], "structure": {"cell": {"a": 7.295, "c": 4.565}, "sites": [["Sr", "3f", 0.4264, 0, 0], ["Au", "1a", 0, 0, 0], ["Al", "3g", 0.7698, 0, 0.5], ["Ge", "2d", "1/3", "2/3", 0.5]], "relaxed_in": "r²SCAN", "starting_structure": "a calculated one from the Alexandria database"}, "values": {"mean_charges_e": {"Sr": 1.31, "Au": -2.38, "Al": 0.65, "Ge": -1.75}, "mean_basin_volumes_Å3": {"Sr": 18.5, "Au": 35.2, "Al": 17.6, "Ge": 33.4}}, "ground_state": {"method": "r²SCAN", "program": "our DFT code", "energy_above_hull_meV_per_atom": 62, "magnetic_order": "none"}, "run_times": {"this_property": ["Our DFT code, r²SCAN single point with Bader charges (9 atoms, 539 k-points): 29 s on 4 vCPUs (AMD EPYC)."]}}